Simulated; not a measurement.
{"formula": "Pb3(B3O7)(NO3)", "space_group": "Pnma", "property": "the gap in a hybrid that is tuned to an exact condition in this crystal", "method": {"name": "an optimally tuned hybrid, starting from the crystal as relaxed in r²SCAN", "program": "Our DFT code; Quantum ESPRESSO 7.5 and the patched development version 8.0dev_s227 for the tuning; Wannier90 4.0.3", "run_in": "an optimally tuned hybrid with spin–orbit coupling", "in_general": "It is a PBE-based variant of Wing et al.'s hybrid (arXiv:2012.03278). Exact exchange has a share 1/ε∞ at long range. At short range it is tuned until removing an electron from a valence Wannier function costs its level's depth. Elements beyond Ni bring spin–orbit coupling. On 16 simple solids' measured cells, ours missed measured gaps by 0.13 eV on average, 0.4 at worst, allowing for omitted zero-point motion. Quantum ESPRESSO gives the energies, Wannier90 the function, pydefect the images' term and our DFT code the bands. Our own scripts find the share and the function's level and spread, and take spin–orbit coupling and off-mesh edges from a simpler hybrid.", "caveats": ["With r²SCAN's permittivity in place of a hybrid's, this version's gaps lay 0.1 eV under the published method's on average in 16 solids, and 0.3 eV under at most."]}, "notes": ["The crystal as relaxed in r²SCAN was calculated, with no atom moved, in a hybrid based on PBE whose share of exact exchange changes smoothly with the distance between electrons, from one value to another, and is half-way at 1.3 Å. That distance, set by a range parameter of 0.2 per bohr, is held fixed. Quantum ESPRESSO and Wannier90 tuned the share, and our DFT code gave the bands.", "None of the solids behind this hybrid's stated error has an element beyond Ba, so its error here may be larger."], "caution": "Some of these results are doubtful; see the notes after them.", "structure": {"cell": {"a": 10.392, "b": 7.987, "c": 11.162}, "sites": [["Pb", "4c", 0.2248, 0.25, 0.0387], ["Pb", "8d", 0.0802, 0.5206, 0.768], ["B", "4c", 0.1581, 0.25, 0.3046], ["B", "8d", 0.1243, 0.0982, 0.4969], ["N", "4c", 0.3863, 0.25, 0.5866], ["O", "4c", 0.0512, 0.25, 0.218], ["O", "4c", 0.1055, 0.25, 0.5559], ["O", "4c", 0.2801, 0.25, 0.2377], ["O", "4c", 0.3712, 0.25, 0.6977], ["O", "8d", 0.1038, 0.6137, 0.0308], ["O", "8d", 0.1216, 0.5448, 0.5628], ["O", "8d", 0.1519, 0.0958, 0.3772]], "relaxed_in": "r²SCAN", "starting_structure": "a measured one from the Crystallography Open Database"}, "values": {"band_gap_by_the_optimally_tuned_hybrid_in_eV": 5.43, "excess_of_the_least_direct_gap_over_the_band_gap_by_the_optimally_tuned_hybrid_in_eV": 0, "tuned_share_of_exact_exchange_at_short_range_in_%": 32.2, "spread_of_the_Wannier_function_that_it's_tuned_on_in_Å²": 0.82}, "notes_on_the_results": {"notes": ["At long range the share is 28.5%, the inverse of the electronic permittivity, which by perturbation theory in r²SCAN is 3.51, the mean of the principal values 3.21, 3.63 and 3.70.", "The share at short range was tuned on a Wannier function of the topmost isolated valence bands (32 per formula unit). Of the functions nearest to O, which make up 66% of the levels near the valence top, it had the highest mean level in a first trial. Its centre is at O, and its spread is 0.82 Å². The functions nearest to Pb make up 34%, and tuning on one of them could move the gap by a few tenths of an eV or more.", "In exact theory, taking an electron out of the highest filled level costs just that level's depth. A solid's bands are too spread out to show whether a hybrid obeys this, so it is asked of the function. In a cell of 136 atoms, with 0.48 eV added for the hole's periodic images, taking the electron out cost 0.06 eV more than the depth at a share of 31%, and 0.14 eV less than the depth at a share of 35%. A straight line through those gives the tuned share, 32.2%. An error of a tenth in the images' term would move that by 1.0 points.", "Band gap in the tuned hybrid, with spin–orbit coupling: 5.43 eV, direct, at Γ. Without the coupling the band gap is 5.65 eV."]}, "run_times": {"this_calculation": ["Our DFT code, r²SCAN DFPT permittivity and Born charges with their ground state (68 atoms, 12 k-points, further k-points of its own for the field's response): 81 s on 16 vCPUs (Intel Xeon).", "pydefect, image-charge correction: 3 s on 4 vCPUs (Intel Xeon).", "Our DFT code, PBE-based global hybrid single point with band energies (68 atoms, 8 k-points, bands at 4 k-points): 6.5 min on 32 vCPUs (Intel Xeon).", "Our DFT code, range-separated hybrid single point (68 atoms, 8 k-points): 3.7 min on 32 vCPUs (Intel Xeon).", "Our DFT code, r²SCAN+SOC single point with band energies (68 atoms, 8 k-points, with a search for the band edges over many further k-points): 1.7 min on 16 vCPUs (Intel Xeon).", "Our DFT code, PBE-based global hybrid+SOC single point (68 atoms, 8 k-points): 7.0 h on 32 vCPUs (Intel Xeon)."]}}